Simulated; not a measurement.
{"formula": "Mg6IrPd5", "space_group": "Cmmm", "property": "electric field gradients and quadrupole couplings", "method": {"name": "r²SCAN", "program": "our DFT code", "known_error": "These runs use's own PAW data, which differ from the ground state's."}, "notes": ["The gradients are for atoms at rest. Vzz is the tensor's principal value of largest size. A coupling is the size of eQVzz/h, for the isotope's tabulated quadrupole moment Q (Stone, IAEA, INDC(NDS)-0833, 2021). A site's number counts its element's sites in the structure's order.", "Spin–orbit coupling is left out, which can move the gradients at and beside Ir. In our tests it moved some heavy elements' by next to nothing, and Bi's in Bi₂Se₃ by over half."], "caution": "Some of these results are doubtful; see the notes after them.", "values": {"sites": {"Mg1": {"Vzz_1e21_V_per_m2": -0.7, "asymmetry": 0.67, "isotope": "25Mg", "quadrupole_coupling_size_MHz": 3.39, "highest_NQR_line_MHz": 0.947}, "Mg2": {"Vzz_1e21_V_per_m2": -0.59, "asymmetry": 0.16, "isotope": "25Mg", "quadrupole_coupling_size_MHz": 2.85, "highest_NQR_line_MHz": 0.85}, "Ir": {"Vzz_1e21_V_per_m2": -1.85, "asymmetry": 0.33, "Vzz_axis": "along c", "isotope": "191Ir", "quadrupole_coupling_size_MHz": 36.5, "highest_NQR_line_MHz": 18.6}, "Pd1": {"Vzz_1e21_V_per_m2": -4.04, "asymmetry": 0.16, "isotope": "105Pd", "quadrupole_coupling_size_MHz": 64.4, "highest_NQR_line_MHz": 19.2}, "Pd2": {"Vzz_1e21_V_per_m2": 2.11, "asymmetry": 0.31, "isotope": "105Pd", "quadrupole_coupling_size_MHz": 33.7, "highest_NQR_line_MHz": 9.93}, "Pd3": {"Vzz_1e21_V_per_m2": 0.78, "asymmetry": 0.15, "isotope": "105Pd", "quadrupole_coupling_size_MHz": 12.4, "highest_NQR_line_MHz": 3.7}}}, "structure": {"cell": {"a": 4.439, "b": 13.31, "c": 6.275}, "sites": [["Mg", "4k", 0, 0, 0.2454], ["Mg", "8n", 0, 0.3355, 0.2472], ["Ir", "2b", 0.5, 0, 0], ["Pd", "2c", 0.5, 0, 0.5], ["Pd", "4i", 0, 0.1675, 0], ["Pd", "4j", 0, 0.1689, 0.5]], "relaxed_in": "r²SCAN", "starting_structure": "a calculated one from the Alexandria database"}, "ground_state": {"method": "r²SCAN", "program": "our DFT code", "energy_above_hull_meV_per_atom": 0, "magnetic_order": "none"}, "notes_on_the_results": {"notes": ["At Ir, a coarser mesh of k-points changes the gradient by 11%.", "By Löwdin's projections in our DFT code, Ir's d orbitals hold 8.72 electrons, and dxy + dx²−y² − (dxz + dyz)/2 − dz² is +0.03, with z along the axis of Vzz. These counts move charge from anions to cations, so they compare only between sites with like neighbours, and to about 0.03 electron. A positive imbalance makes Vzz more positive, but uneven p orbitals, which aren't counted, often outweigh it.", "The gradient at Pd1, Pd2 and Pd3 is what is left of large parts that cancel. In our repeats of gradients over 0.3 × 10²¹ V/m² that passed our other checks, our DFT code's and VASP's sizes differed by over a quarter at 3 of 36 sites of Pd.", "The gradient at Ir is less sure than the known error says.", "At Mg1, Mg2, Pd1, Pd2 and Pd3, a coarser mesh of k-points may change the gradient by up to a quarter, or by 0.04 × 10²¹ V/m² where it is small."]}, "run_times": {"this_property": ["Our DFT code, r²SCAN single point with electric field gradients (12 atoms, 1,050 k-points): 94 s on 4 vCPUs (Intel Xeon).", "Our DFT code, r²SCAN single point with electric field gradients on a coarser k-mesh as a check (12 atoms, 480 k-points): 38 s on 4 vCPUs (Intel Xeon).", "Our DFT code, r²SCAN single point (12 atoms, 480 k-points): 43 s on 4 vCPUs (AMD EPYC).", "Together these used 12 vCPU-minutes."]}}